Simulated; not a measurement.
{"formula": "BaCuP", "space_group": "Cmcm", "property": "plasma frequency and Fermi velocity", "method": {"name": "r²SCAN+rVV10", "program": "The DFT code and BoltzTraP2 26.3.1", "known_error": "In our tests on 28 metals, its plasma frequencies missed the measured ones by 13% in the median and were mostly too high, most of all in the magnets Fe and FeSn, at 1.7 and 2.6 times the measured."}, "caution": "Some of these results are doubtful; see the notes after them.", "structure": {"cell": {"a": 4.781, "b": 14.24, "c": 4.849}, "sites": [["Ba", "4c", 0, 0.3546, 0.25], ["Cu", "4a", 0, 0, 0], ["P", "4c", 0, 0.1297, 0.25]], "relaxed_in": "r²SCAN+rVV10", "starting_structure": "a calculated one from the Alexandria database"}, "values": {"plasma_frequency_eV": null, "rms_fermi_velocity_1e5_m_per_s": null, "resistivity_times_mean_free_path_1e-16_ohm_m2": null}, "ground_state": {"method": "r²SCAN+rVV10", "program": "dft", "energy_above_hull_meV_per_atom": 29, "magnetic_order": "none"}, "notes_on_the_results": {"notes": ["BoltzTraP2 interpolated the bands from 10146 irreducible k-points. The sums over the Fermi surface are at 300 K, without spin–orbit coupling. The plasma frequency is Drude's, unscreened. All electrons are taken to have one mean free path λ, which isn't calculated. Correlations that make electrons heavier are left out. The figures below failed a check, so they are only a guide, and aren't given as values.", "The plasma frequency is 0.37 eV along c, 0.17 along a and 0.10 along b, with a root mean square of 0.24. The root-mean-square velocity is 3.30 × 10⁵ m/s. On their own k-mesh, these sums have 0.006 states per eV and atom at the Fermi level.", "The resistivity times λ is 1700 × 10⁻¹⁶ Ω m² along c, 4200 along a and 10000 along b, with a harmonic mean of 3200. A product of over 999 isn't given as a value, since it is only rough, and the k-mesh's noise can make it far too low.", "With under 0.02 states per eV and atom at the Fermi level the sums are unsure, since the k-meshes may miss or misjudge such small pockets of carriers. The valence and conduction bands overlap by next to nothing, if at all, so the number of carriers depends strongly on the temperature.", "A plasma frequency under 0.2 eV may be mostly the k-mesh's noise.", "The remaining notes are on the crystal's structure and ground state.", "The crystal lies 29 meV per atom above another structure of this formula, one from the Materials Project in space group P6_3/mmc.", "The ground state's bands, in r²SCAN+rVV10, touch or overlap only slightly, and that functional can close a real gap."]}, "run_times": {"this_property": ["r²SCAN+rVV10 single point with band energies (6 atoms, 270 k-points, bands at 92 k-points): 11 s on 4 vCPUs (AMD EPYC).", "r²SCAN+rVV10 single point with band energies, 15 runs (6 atoms, 270 k-points): from 7 s (bands at 228 k-points) to 25 s (bands at 2,030 k-points) on 16 vCPUs (AMD EPYC), summing to 3.7 min.", "BoltzTraP2, band interpolation and Boltzmann transport, 4 runs (6 atoms, 3 bands): from 2 s (92 irreducible k-points) to 11 s (1,400 irreducible k-points) on 4 vCPUs (AMD EPYC), summing to 18 s.", "BoltzTraP2, band interpolation and Boltzmann transport, 2 runs (6 atoms, 3 bands): 88 s (3,668 irreducible k-points) and 6.8 min (10,146 irreducible k-points) on 32 vCPUs (AMD EPYC).", "Together these used 5.4 vCPU-hours."]}}